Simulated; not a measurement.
{"formula": "NaCoSeS", "space_group": "R3m", "property": "effective masses", "method": {"name": "r²SCAN without spin–orbit coupling or phonons, as the bare bands' conductivity masses, averaged over each edge's carriers at 300 K", "program": "The DFT code and BoltzTraP2 26.3.1"}, "notes": ["A carrier's mass is the harmonic mean over directions.", "The distance to the next band is the least at one k-point, among the states within 0.1 eV of the edge.", "Spin–orbit coupling splits a degenerate valence top, and can make the holes' density-of-states mass lighter.", "Coordinates of k are in the reciprocal axes of the conventional cell."], "caution": "Some of these results are doubtful; see the notes after them.", "structure": {"cell": {"a": 3.508, "c": 19.861}, "sites": [["Na", "3a", 0, 0, 0], ["Co", "3a", 0, 0, 0.1569], ["Se", "3a", 0, 0, 0.5537], ["S", "3a", 0, 0, 0.7662]], "relaxed_in": "r²SCAN", "starting_structure": "a calculated one from the Alexandria database"}, "values": {"electron_mass_mₑ": 0.5, "electron_masses_by_direction_mₑ": {"in the ab plane": 0.44, "along c": 0.73}, "electron_density_of_states_mass_mₑ": 1.7, "effective_density_of_conduction_states_at_300_K_per_cm3": 5.6e+19, "conduction_bottom_at": "near k = (0, 0.26, 0.99)", "distance_to_the_next_conduction_band_eV": 1.1, "hole_mass_mₑ": 4.6, "hole_masses_by_direction_mₑ": {"in the ab plane": 3.4, "along c": 13}, "hole_density_of_states_mass_mₑ": 9.9, "effective_density_of_valence_states_at_300_K_per_cm3": 7.9e+20, "valence_top_at": "zone-boundary point k = (0, 0, 1.5)", "distance_to_the_next_valence_band_eV": 0.0}, "ground_state": {"method": "r²SCAN", "program": "dft", "energy_above_hull_meV_per_atom": 40, "magnetic_order": "none"}, "notes_on_the_results": {"notes": ["Two bands meet at the valence top, to within 5 meV.", "The remaining notes are on the crystal's structure and ground state.", "At its size, the gap in r²SCAN is typically 20 to 40% too narrow, by our tests, and can be under half the real one."], "on_the_method": {"known_error": "We have no test on bands as narrow as its holes', whose masses depend strongly on the functional, and whose real carriers often hop as small polarons."}}, "run_times": {"this_property": ["r²SCAN single point with band energies, 6 runs (4 atoms, 432 k-points): from 10 s (bands at 2 k-points) to 24 s (bands at 320 k-points) on 4 vCPUs (Intel Xeon), summing to 1.7 min.", "BoltzTraP2, band interpolation and Boltzmann transport (4 atoms, 3 bands, 617 irreducible k-points): 13 s on 4 vCPUs (Intel Xeon).", "Together these used 7.7 vCPU-minutes."]}}